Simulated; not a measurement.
{"formula": "C8H5Br2NO4", "space_group": "P2_1/c", "property": "relaxed structure and formation energy", "method": {"name": "r²SCAN+rVV10", "program": "dft", "known_error": "On molecular and organic crystals with hydrogen in our tests, none with a Hubbard U, it put 14 formation energies 0.1 eV per atom below their measured enthalpies, and made volumes 5% too small, on average. Its competing phases and elements may have used any of our builds. Put on one zero, their energies agreed within 0.13 meV per atom in nine of ten, but about one magnetic run in fifty ended in another state."}, "notes": ["The hull is built from a list of measured and predicted phases of these elements, in the same method. Most of those were relaxed by a learned potential and then loosely by DFT, which in a few left the potential's cell as it was.", "The formation energy leaves out zero-point energy, which matters with so much hydrogen.", "The cohesive energy is relative to free atoms, and not to free molecules.", "An organic compound can lie far above the hull and still keep, since its bonds change only over high barriers.", "The groups are judged by their atoms' distances, and leave out bonds to metals.", "A label such as C1 counts that element's sites, in the structure's order.", "The formation energy is relative to graphite, H₂ molecules, O₂ molecules, N₂ molecules and solid Br₂.", "Our list of phases has no other structure of this formula, so none was compared.", "In a crystal of molecules, the gap in r²SCAN+rVV10 was typically 35 to 45% narrower than by G₀W₀ in our tests."], "values": {"formation_energy_eV_per_atom": -0.137, "energy_above_hull_meV_per_atom": 495, "cohesive_energy_eV_per_atom": 4.76, "band_gap_eV": 2.34, "gap_is_direct": true, "least_direct_gap_eV": 2.34, "density_g_per_cm3": 2.36, "volume_Å3_per_atom": 11.94, "magnetic_order": "none", "covalent_groups_of_non_metals_per_formula_unit": {"C8H5Br2NO4": 1}, "dimensions_of_bonding": 0, "is_polar": false, "nearest_neighbours_Å": {"C–H": 1.08, "C–O": 1.21, "O–N": 1.23, "C–C": 1.38, "C–Br": 1.88}, "neighbours": {"C1 and C6": "2 C at 1.38 to 1.41 Å (121 to 122° apart) and 1 Br at 1.88 to 1.89 Å", "C2": "1 H at 1.10 Å, 1 O at 1.21 Å and 1 C at 1.50 Å (O–C–C 122°)", "C3": "3 C (1 at 1.39, 1 at 1.40 and 1 at 1.50 Å)", "C4": "1 O at 1.34 Å and 2 C at 1.40 and 1.41 Å", "C5": "3 H at 1.09 Å and 1 O at 1.45 Å", "C7": "2 C at 1.38 and 1.40 Å and 1 N at 1.45 Å", "C8": "1 H at 1.08 Å and 2 C at 1.38 Å (C–C–C 118°)", "H1, H2, H3, H4 and H5": "1 C at 1.08 to 1.10 Å", "O1": "2 C at 1.34 and 1.45 Å (115° apart)", "O2 and O4": "1 N at 1.23 Å", "O3": "1 C at 1.21 Å", "N": "2 O at 1.23 Å (124° apart) and 1 C at 1.45 Å", "Br1 and Br2": "1 C at 1.88 to 1.89 Å"}, "lowest_mixture_of_other_formulas": [{"formula": "C", "share_of_atoms": 0.308}, {"formula": "CO2", "space_group": "Pa-3", "share_of_atoms": 0.275, "formation_energy_eV_per_atom": -1.384, "structure_is_from": "the Materials Project"}, {"formula": "NH4Br", "space_group": "P-43m", "share_of_atoms": 0.2, "formation_energy_eV_per_atom": -0.6, "structure_is_from": "the Materials Project"}, {"formula": "NH4Br3", "space_group": "Pnma", "share_of_atoms": 0.133, "formation_energy_eV_per_atom": -0.467, "structure_is_by_analogy": true}, {"formula": "(H3O)Br", "space_group": "R3m", "share_of_atoms": 0.083, "formation_energy_eV_per_atom": -0.827, "structure_is_from": "the Materials Project"}], "energy_above_that_mixture_meV_per_atom": 495}, "structure": {"cell": {"a": 4.29, "b": 17.729, "c": 12.808, "beta": 101.23}, "sites": [["C", "4e", 0.0104, 0.0854, 0.1818], ["C", "4e", 0.0132, 0.0571, 0.8112], ["C", "4e", 0.1179, 0.0177, 0.2313], ["C", "4e", 0.1348, 0.1555, 0.2211], ["C", "4e", 0.1879, 0.2458, 0.603], ["C", "4e", 0.3806, 0.1562, 0.3111], ["C", "4e", 0.3656, 0.0227, 0.3197], ["C", "4e", 0.5014, 0.09, 0.36], ["H", "4e", 0.0826, 0.1905, 0.5846], ["H", "4e", 0.1622, 0.5982, 0.6718], ["H", "4e", 0.1614, 0.2198, 0.0313], ["H", "4e", 0.309, 0.5904, 0.0705], ["H", "4e", 0.438, 0.2404, 0.6399], ["O", "4e", -0.0106, 0.7198, 0.3239], ["O", "4e", 0.2639, 0.0443, 0.5618], ["O", "4e", 0.2957, 0.0699, 0.8305], ["O", "4e", 0.31, 0.6024, 0.8592], ["N", "4e", 0.4798, 0.5461, 0.8761], ["Br", "4e", 0.2933, 0.5867, 0.4467], ["Br", "4e", 0.5389, 0.2493, 0.3682]], "relaxed_in": "r²SCAN+rVV10", "before_relaxation": {"source": "a measured one from the Crystallography Open Database", "space_group": "P2_1/c", "cell": {"a": 4.305, "b": 18.108, "c": 13.57, "beta": 102.55}, "sites": [["C", "4e", 0.0055, 0.0885, 0.1844], ["C", "4e", 0.0057, 0.0503, 0.8158], ["C", "4e", 0.1159, 0.0221, 0.2296], ["C", "4e", 0.1157, 0.1571, 0.2252], ["C", "4e", 0.1668, 0.239, 0.6242], ["C", "4e", 0.3511, 0.1572, 0.3149], ["C", "4e", 0.3543, 0.0276, 0.3179], ["C", "4e", 0.4729, 0.0928, 0.36], ["H", "4e", 0.0756, 0.1907, 0.6109], ["H", "4e", 0.1384, 0.5838, 0.6676], ["H", "4e", 0.1656, 0.2363, 0.0615], ["H", "4e", 0.3665, 0.5936, 0.0817], ["H", "4e", 0.3819, 0.2347, 0.6622], ["O", "4e", 0.015, 0.7193, 0.3193], ["O", "4e", 0.2705, 0.0376, 0.568], ["O", "4e", 0.2812, 0.0668, 0.8317], ["O", "4e", 0.3225, 0.5964, 0.8504], ["N", "4e", 0.4809, 0.5408, 0.8706], ["Br", "4e", 0.2958, 0.589, 0.4404], ["Br", "4e", 0.4901, 0.2479, 0.376]]}}, "measured": ["Measured at an unlisted temperature: a = 4.305 Å, b = 18.108 Å, c = 13.570 Å and β = 102.55° (Acta Crystallographica C, 2000; COD 2011667). The relaxed volume is 7.5% smaller. In the measured cell, the relaxed fractional coordinates put the farthest atom 0.50 Å from its measured place."], "notes_on_the_results": {"notes": ["DFT reaches this structure both by itself and after a learned potential has taken the relaxation's first steps. No distortion of lower symmetry was looked for, except any that an order of spins or orbitals brings, so the crystal may be unstable against one.", "Its volume ends 7% smaller than in the measured structure from which it began. The calculation leaves out thermal and zero-point expansion.", "The strongest bonds, judged by their lengths, form separate C₈H₅O₄NBr₂ groups, and the shortest contact between those is H–O at 2.38 Å. Between atoms other than H it is O–O at 2.95 Å.", "No moments survive from a start with parallel spins.", "The band gap is direct, at the zone-boundary point k = (0.5, 0, 0). Here k is in the reciprocal axes of the conventional cell."]}, "run_times": {"relaxation_and_ground_state": ["The learned potential PET-MAD, first guess at the structure, which DFT may not use (80 atoms): 39 s on 4 vCPUs (Intel Xeon).", "r²SCAN+rVV10 single point, 2 runs (80 atoms, 10 k-points, spin-polarised): 14 to 21 s each on 16 vCPUs (Intel Xeon).", "r²SCAN+rVV10 relaxation, 3 runs (80 atoms): from 55 s (56 k-points, 2 steps) to 88 s (10 k-points, 16 steps) on 16 vCPUs (Intel Xeon), summing to 3.4 min.", "r²SCAN+rVV10 single point with band energies, 2 runs (80 atoms, 12 k-points): 22 s (bands at 16 k-points) and 24 s (bands at 44 k-points) on 16 vCPUs (Intel Xeon).", "Together these used 78 vCPU-minutes."]}}